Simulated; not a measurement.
{"formula": "LiAlO2", "space_group": "P4_12_12", "property": "the elastic constants, and the bulk, shear and Young's moduli, in a hybrid", "method": {"name": "small strains in a hybrid, starting from the crystal as relaxed in r²SCANh", "program": "dft", "run_in": "r²SCANh", "as_run": ["The DFT code strained the relaxed crystal in r²SCANh. Its stresses are corrected for a coarse k-mesh by runs of r²SCAN."], "in_general": "The crystal is strained slightly along each independent direction, in the hybrid that relaxed it and its own magnetic order. Each cell's atoms are relaxed on a coarse k-mesh, and r²SCAN's change of stress on a fine one corrects for that, except in a magnetic or correlated insulator, or where a strain nearly closes r²SCAN's gap. The moduli are Hill's means at 0 K. The DFT code relaxes the crystal and each strained cell's atoms, and gives the stresses. Our own scripts combine them and fit the constants."}, "notes": ["The DFT code strained the relaxed crystal in r²SCANh. Its stresses are corrected for a coarse k-mesh by runs of r²SCAN."], "structure": {"cell": {"a": 5.147, "c": 6.226}, "sites": [["Li", "4a", 0.1862, 0.1862, 0], ["Al", "4a", 0.8245, 0.8245, 0], ["O", "8b", 0.1646, 0.7921, 0.9787]], "relaxed_in": "r²SCANh", "starting_structure": "a measured one from the Crystallography Open Database"}, "values": {"bulk_modulus_in_GPa": 103, "shear_modulus_in_GPa": 56, "Young's_modulus_in_GPa": 142}, "notes_on_the_results": {"notes": ["Elastic constants in GPa (atoms relaxed under strains of about 1%, x along a and y in the plane of a and b): C₁₁ = 149, C₁₂ = 76.4, C₁₃ = 74.2, C₃₃ = 186, C₄₄ = 66.1, C₆₆ = 68.5.", "A polycrystal, by Hill's mean: bulk modulus 103 GPa, shear modulus 55.7 GPa, Young's modulus 142 GPa, Poisson's ratio 0.27.", "Held at the hybrid's lattice and not its own, and with its atoms relaxed, r²SCAN gives a bulk modulus of 104 GPa and a shear modulus of 54.2 GPa."]}, "run_times": {"this_calculation": ["r²SCAN relaxation in a fixed cell for the elastic constants (16 atoms, 108 k-points, 4 steps): 20 s on 4 vCPUs (AMD EPYC).", "r²SCAN relaxation in a fixed cell for the elastic constants, 4 runs (16 atoms, 108 k-points): from 8 s to 32 s (both of those: 5 steps) on 16 vCPUs, summing to 65 s.", "r²SCANh relaxation in a fixed cell for the elastic constants, 4 runs (16 atoms, 3×3×3 k-mesh, 3 steps): 10 to 12 s each on 16 vCPUs, summing to 44 s.", "r²SCAN single point for the elastic constants, 8 runs (16 atoms): from 4 s (3×3×3 k-mesh) to 19 s (108 k-points) on 4 vCPUs, summing to 79 s.", "Together these used 36 vCPU-minutes."]}}